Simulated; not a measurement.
{"material": "amorphous SiO₂/largely crystalline HfO₂ with an oxide layer of 50% B and 50% Ba, at 10.9×10¹⁴ cations/cm²", "family": "thinner and thicker dipole layers between amorphous silica and largely crystalline hafnia", "design": {"dopant": "B", "codopant": "Ba", "share": 50, "cations": 12}, "added_cations_1e14_per_cm2": {"B": 5.44, "Ba": 5.44}, "method": "Learned potentials made this structure. NEP89 quenched the two films, and PET-MAD relaxed them, and then, with every mass set to 25 u, melted the middle of the stack at 5000 K, held it at 3200 K for 4.5 ps, cooled it to 1400 K in 9 ps and then to 100 K, and relaxed it. r²SCAN at 500 eV (PAW, Γ point, dipole correction) then relaxed it for up to 12 steps, towards 0.12 eV/Å. Atoms tagged 0 stayed where the potentials put them, and those tagged 2 moved as one body. The undoped stacks' and crystalline oxides' values were calculated beforehand in the DFT code, with the same PAW files. A threshold shift is the vacuum step of a blank, which is the same stack with a layer of HfO₂, less this stack's. The blank's layer has as many cations as this one. What HSE06 adds to the blank is taken from a blank with eight. No cell was tested for whether bonds still join the silica to the hafnia.", "check_against_measurements": "At this dose the method failed its check. With La, Al and Y, mean shifts from the blank were 0.37 V off, where predicting no shift gives 0.29, though the three came out in the measured order. From the stack with no layer, which wasn't the check's zero, they were 0.20 V off. The measured values were interpolated or scaled from other doses, and the other elements and quantities are unchecked at this one. No measured shift was compared for B. No measured shift was compared for Ba.", "limits": "There is no silicon channel, gate metal or fixed charge, and the layer was put at the interface by hand. The potentials have no explicit long-range electrostatics. PET-MAD's energies favour large dipoles more than r²SCAN's do, so it probably exaggerates differences between layers. The slab's free faces can set its gap. The melt's height is fixed by an assumed volume for each oxide, which the added thickness mostly repeats.", "note": "This is one small glass. Its step scatters from glass to glass by 0.6 to 1.2 V, depending on the layer, so only the mean of many is a prediction. A state's shares are as the DFT code divides it among the atoms, and another division would give other shares.", "zero_of_the_shifts": "The blank only adds HfO₂ to HfO₂, which should shift nothing, yet its vacuum step lies 0.41 ± 0.05 V from that of the stack with no layer, for an unknown cause. So the zero of these shifts is unsure by about that much, and those from the blank were mostly more negative than the measured ones.", "threshold_shift_of_all_cells_V": {"mean": -1.171, "standard_error": 0.091, "cells": 126, "mean_from_the_stack_with_no_layer": -0.758}, "r2SCAN": {"vacuum_step_hafnia_less_silica_eV": -1.026, "slab_gap_eV": 4.013, "highest_filled_state_shares": {"O": 0.94, "Si": 0.0, "Hf": 0.01, "B": 0.03, "Ba": 0.02}, "lowest_empty_state_shares": {"O": 0.59, "Si": 0.05, "Hf": 0.02, "B": 0.04, "Ba": 0.3}, "threshold_shift_V": -0.412, "largest_force_left_eV_per_angstrom": 0.075, "dopants": {"B": {"effective_coordination_number": 2.85, "oxygen_bond_angstrom": 1.368, "share_of_its_oxygens_on_Si": 0.28, "share_of_its_oxygens_on_Hf": 0.44}, "Ba": {"effective_coordination_number": 5.56, "oxygen_bond_angstrom": 2.703, "share_of_its_oxygens_on_Si": 0.35, "share_of_its_oxygens_on_Hf": 0.46}}, "Si_O_Si_bridges": 44, "oxygens_on_one_Si": 8, "O_O_bonds": 0}, "structure_from_the_learned_potentials": {"cell_angstrom": [10.5, 10.5, 31.0], "elements": "O Si Si O O Si Si O O Si O O O O O O Si Si O O O O O Si O O O O O Si O O Si Si Si O O O O O Si O Si O O Si O Si O O O O O O Si Si Si O Si O Si O O O O O Si Si Si O O O O O Hf O O O O O Hf O Hf O Hf O O O O Hf O O O O O Hf O Hf Hf O Hf O O Hf Hf O O O O Hf O O Hf O O Hf Hf O Hf Hf O Hf Hf O O O Hf O O O O Hf O Hf O O Hf Hf O O O O O O B O O B O O B O O O Ba B Ba O Ba O B B O Ba O O Ba O O O Ba", "tags": "100010010110110111110011000011111010011100101100100110011100101100100111222212212121221211222221122221211212112212211212111111212112211222111111111111111111111111111111111", "positions_angstrom": [[9.957, 6.765, 11.253], [0.858, 0.258, 6.798], [0.683, 7.931, 6.45], [0.767, 7.976, 8.081], [7.495, 10.112, 14.523], [5.648, 7.048, 6.705], [1.409, 3.101, 6.863], [3.846, 2.447, 12.757], [6.904, 7.275, 5.653], [10.22, 1.908, 14.057], [1.012, 8.466, 12.325], [8.52, 2.298, 8.326], [5.504, 1.296, 14.451], [1.521, 2.538, 16.822], [2.857, 6.079, 8.17], [9.672, 0.516, 13.432], [5.246, 2.694, 13.584], [5.856, 10.214, 14.653], [8.876, 8.717, 12.597], [2.234, 9.124, 10.092], [10.346, 3.455, 6.605], [1.143, 9.414, 5.916], [0.121, 4.478, 10.069], [8.353, 10.143, 13.124], [4.306, 6.373, 6.049], [8.108, 4.556, 7.104], [7.948, 8.412, 7.737], [8.141, 2.042, 5.853], [7.352, 0.199, 11.987], [7.536, 2.525, 9.59], [9.17, 3.033, 13.487], [2.312, 4.542, 13.294], [2.276, 3.055, 12.737], [8.178, 8.204, 6.116], [6.271, 0.133, 10.781], [1.36, 10.481, 8.321], [1.685, 6.778, 5.922], [1.581, 2.668, 11.281], [6.526, 9.403, 9.766], [2.257, 6.67, 10.786], [8.206, 0.493, 6.406], [6.148, 6.028, 7.853], [8.14, 3.325, 12.251], [6.993, 0.261, 7.501], [5.067, 3.903, 14.589], [2.282, 8.159, 11.356], [1.627, 2.932, 8.45], [8.802, 3.104, 6.929], [10.124, 9.18, 10.201], [5.395, 8.51, 7.434], [6.852, 3.969, 9.355], [8.475, 2.456, 10.924], [4.75, 6.249, 10.365], [9.749, 0.4, 6.92], [2.838, 5.842, 6.576], [1.521, 3.601, 9.942], [10.069, 8.307, 11.592], [8.432, 4.838, 11.76], [6.639, 9.308, 8.169], [1.596, 1.596, 6.23], [9.407, 5.44, 10.573], [2.412, 4.269, 6.29], [5.268, 9.255, 13.514], [6.331, 1.482, 9.908], [9.667, 7.594, 5.927], [8.064, 9.692, 5.411], [3.345, 5.905, 9.753], [0.899, 9.18, 9.171], [7.376, 5.182, 8.421], [8.502, 5.92, 9.317], [6.579, 3.04, 12.661], [2.923, 4.373, 10.08], [4.649, 6.558, 23.777], [4.319, 8.308, 25.588], [3.171, 10.058, 25.162], [7.128, 4.808, 25.542], [6.374, 3.605, 19.763], [9.572, 8.311, 25.585], [7.171, 10.061, 23.582], [0.815, 4.797, 21.907], [0.507, 1.308, 24.056], [8.598, 1.17, 21.5], [5.764, 4.807, 24.064], [3.407, 6.587, 19.623], [3.174, 3.058, 25.16], [1.876, 4.813, 25.538], [4.81, 10.355, 11.444], [7.177, 6.552, 23.58], [3.766, 3.022, 20.021], [7.439, 10.0, 21.456], [4.647, 3.058, 23.769], [4.645, 10.061, 23.778], [9.898, 6.562, 23.772], [1.874, 1.308, 25.528], [9.572, 4.813, 25.589], [2.174, 10.033, 21.486], [6.029, 8.288, 21.904], [8.427, 6.558, 25.165], [5.762, 1.31, 24.067], [9.57, 1.304, 25.584], [8.425, 3.059, 25.17], [6.023, 10.022, 20.04], [1.921, 3.062, 23.576], [2.185, 3.082, 21.472], [4.743, 4.866, 20.261], [7.177, 3.059, 23.584], [3.27, 1.256, 21.761], [9.897, 3.062, 23.78], [0.794, 9.984, 20.023], [10.169, 1.371, 20.089], [9.891, 10.058, 23.767], [7.13, 8.308, 25.534], [9.979, 4.786, 19.912], [1.921, 10.055, 23.575], [1.926, 6.558, 23.576], [7.554, 3.064, 21.441], [7.409, 6.533, 21.476], [4.316, 1.313, 25.588], [4.832, 8.354, 20.087], [3.174, 6.557, 25.163], [0.888, 3.063, 19.932], [4.712, 1.183, 20.301], [2.095, 6.535, 21.474], [6.039, 4.794, 21.924], [5.655, 1.756, 18.507], [0.774, 1.334, 21.874], [0.512, 4.812, 24.061], [3.32, 8.268, 21.509], [1.878, 8.31, 25.532], [7.827, 8.938, 17.449], [0.812, 8.272, 21.956], [8.425, 10.058, 25.164], [7.128, 1.312, 25.543], [10.04, 8.179, 20.302], [8.716, 9.828, 19.545], [4.318, 4.804, 25.583], [0.511, 8.312, 24.057], [5.76, 8.309, 24.064], [6.052, 1.426, 21.833], [3.313, 4.895, 21.661], [5.99, 6.586, 19.975], [8.577, 4.787, 21.59], [10.042, 8.414, 18.194], [3.486, 10.118, 19.784], [8.821, 9.045, 18.298], [4.347, 5.08, 18.149], [1.275, 2.163, 13.75], [5.294, 8.474, 16.702], [0.768, 6.553, 19.978], [10.012, 1.885, 15.686], [0.359, 1.891, 16.884], [5.646, 7.458, 15.944], [8.573, 8.332, 21.729], [5.323, 9.852, 16.134], [7.246, 6.156, 17.539], [6.329, 2.974, 18.508], [4.548, 5.916, 12.926], [10.323, 1.199, 17.936], [4.05, 2.941, 16.679], [8.707, 6.605, 19.891], [4.536, 9.408, 12.374], [3.392, 6.074, 18.261], [3.578, 8.452, 12.273], [0.8, 4.979, 16.109], [8.862, 2.943, 19.834], [2.5, 6.459, 17.349], [2.03, 9.077, 17.798], [9.79, 4.929, 17.99], [6.792, 3.474, 17.381], [4.777, 8.414, 17.992], [7.776, 0.94, 17.015]]}, "structure_after_r2SCAN": {"cell_angstrom": [10.5, 10.5, 31.0], "elements": "O Si Si O O Si Si O O Si O O O O O O Si Si O O O O O Si O O O O O Si O O Si Si Si O O O O O Si O Si O O Si O Si O O O O O O Si Si Si O Si O Si O O O O O Si Si Si O O O O O Hf O O O O O Hf O Hf O Hf O O O O Hf O O O O O Hf O Hf Hf O Hf O O Hf Hf O O O O Hf O O Hf O O Hf Hf O Hf Hf O Hf Hf O O O Hf O O O O Hf O Hf O O Hf Hf O O O O O O B O O B O O B O O O Ba B Ba O Ba O B B O Ba O O Ba O O O Ba", "tags": "100010010110110111110011000011111010011100101100100110011100101100100111222212212121221211222221122221211212112212211212111111212112211222111111111111111111111111111111111", "positions_angstrom": [[10.036, 6.742, 11.208], [0.858, 0.258, 6.798], [0.683, 7.931, 6.45], [0.767, 7.976, 8.081], [7.6, 10.108, 14.451], [5.648, 7.048, 6.705], [1.409, 3.101, 6.863], [4.023, 2.416, 12.632], [6.904, 7.275, 5.653], [10.423, 1.808, 13.919], [1.036, 8.434, 12.328], [8.52, 2.298, 8.326], [5.581, 1.286, 14.452], [1.897, 2.497, 16.507], [2.857, 6.079, 8.17], [9.774, 0.449, 13.298], [5.351, 2.677, 13.567], [5.974, 10.215, 14.633], [8.892, 8.652, 12.562], [2.237, 9.095, 10.087], [10.346, 3.455, 6.605], [1.143, 9.414, 5.916], [0.175, 4.452, 10.075], [8.424, 10.112, 13.047], [4.306, 6.373, 6.049], [8.108, 4.556, 7.104], [7.948, 8.412, 7.737], [8.141, 2.042, 5.853], [7.398, 0.17, 11.94], [7.542, 2.528, 9.591], [9.397, 2.971, 13.386], [2.386, 4.426, 13.219], [2.432, 2.945, 12.642], [8.178, 8.204, 6.116], [6.285, 0.129, 10.767], [1.36, 10.481, 8.321], [1.685, 6.778, 5.922], [1.703, 2.598, 11.198], [6.534, 9.395, 9.761], [2.322, 6.649, 10.807], [8.206, 0.493, 6.406], [6.148, 6.028, 7.853], [8.277, 3.286, 12.243], [6.993, 0.261, 7.501], [5.096, 3.892, 14.542], [2.314, 8.142, 11.358], [1.627, 2.932, 8.45], [8.802, 3.104, 6.929], [10.133, 9.187, 10.205], [5.395, 8.51, 7.434], [6.852, 3.969, 9.355], [8.525, 2.442, 10.886], [4.801, 6.267, 10.313], [9.749, 0.4, 6.92], [2.838, 5.842, 6.576], [1.579, 3.593, 9.929], [10.102, 8.276, 11.569], [8.52, 4.815, 11.77], [6.639, 9.308, 8.169], [1.596, 1.596, 6.23], [9.46, 5.415, 10.555], [2.412, 4.269, 6.29], [5.275, 9.293, 13.527], [6.34, 1.489, 9.918], [9.667, 7.594, 5.927], [8.064, 9.692, 5.411], [3.386, 5.908, 9.739], [0.899, 9.18, 9.171], [7.376, 5.182, 8.421], [8.522, 5.89, 9.32], [6.746, 3.004, 12.731], [2.978, 4.374, 10.054], [5.272, 6.418, 23.555], [4.942, 8.167, 25.366], [3.794, 9.918, 24.94], [7.751, 4.668, 25.32], [6.989, 3.545, 19.525], [10.196, 8.171, 25.364], [7.794, 9.921, 23.361], [1.425, 4.649, 21.683], [1.13, 1.168, 23.834], [9.206, 1.021, 21.273], [6.387, 4.667, 23.842], [3.964, 6.458, 19.443], [3.797, 2.917, 24.938], [2.499, 4.673, 25.316], [4.831, 10.34, 11.431], [7.8, 6.412, 23.359], [4.353, 2.889, 19.793], [8.047, 9.859, 21.232], [5.27, 2.918, 23.547], [5.268, 9.921, 23.556], [10.521, 6.421, 23.551], [2.498, 1.168, 25.306], [10.195, 4.673, 25.367], [2.756, 9.903, 21.262], [6.642, 8.149, 21.692], [9.05, 6.418, 24.944], [6.385, 1.17, 23.845], [10.193, 1.164, 25.362], [9.048, 2.919, 24.949], [6.601, 9.877, 19.833], [2.544, 2.922, 23.354], [2.776, 2.951, 21.249], [5.336, 4.743, 20.065], [7.8, 2.918, 23.362], [3.875, 1.124, 21.559], [10.52, 2.922, 23.558], [1.37, 9.84, 19.794], [10.762, 1.235, 19.861], [10.514, 9.918, 23.545], [7.754, 8.168, 25.312], [10.542, 4.644, 19.652], [2.544, 9.915, 23.353], [2.549, 6.418, 23.354], [8.152, 2.931, 21.212], [8.01, 6.395, 21.255], [4.939, 1.172, 25.366], [5.406, 8.21, 19.927], [3.797, 6.417, 24.942], [1.484, 2.924, 19.689], [5.305, 1.031, 20.114], [2.676, 6.387, 21.255], [6.647, 4.652, 21.707], [6.25, 1.658, 18.356], [1.384, 1.2, 21.637], [1.135, 4.672, 23.839], [3.911, 8.141, 21.33], [2.501, 8.17, 25.311], [8.395, 8.748, 17.222], [1.407, 8.13, 21.721], [9.048, 9.917, 24.942], [7.751, 1.172, 25.321], [10.631, 8.028, 20.071], [9.28, 9.662, 19.302], [4.941, 4.664, 25.361], [1.134, 8.172, 23.836], [6.383, 8.169, 23.842], [6.664, 1.295, 21.61], [3.917, 4.757, 21.466], [6.567, 6.455, 19.786], [9.184, 4.643, 21.356], [10.628, 8.263, 17.959], [4.061, 9.989, 19.572], [9.397, 8.871, 18.065], [4.935, 5.004, 17.952], [1.482, 1.942, 13.575], [5.724, 8.364, 16.551], [1.342, 6.394, 19.756], [10.317, 1.782, 15.543], [0.774, 1.804, 16.654], [6.118, 7.468, 15.679], [9.182, 8.197, 21.507], [5.544, 9.793, 16.127], [7.734, 6.047, 17.308], [6.902, 2.892, 18.287], [4.67, 5.889, 12.88], [10.868, 1.053, 17.722], [4.408, 2.794, 16.758], [9.279, 6.468, 19.659], [4.56, 9.416, 12.38], [3.962, 5.978, 18.07], [3.599, 8.458, 12.284], [1.292, 4.963, 15.835], [9.437, 2.786, 19.594], [3.063, 6.355, 17.158], [2.595, 8.96, 17.553], [10.299, 4.786, 17.749], [7.306, 3.357, 17.128], [5.316, 8.176, 17.85], [8.246, 0.76, 16.928]]}, "run_times": ["melt and quench of 2 cells with the learned potential PET-MAD, 64 runs (171 atoms): 2,115 to 7,243 s each on 4 vCPUs (AMD EPYC, Intel Xeon).", "r²SCAN relaxation, 126 runs (171 atoms): 145 to 894 s each on 16 vCPUs (AMD EPYC, Intel Xeon).", "HSE06 single point, 4 runs (171 atoms): 556 to 896 s each on 16 vCPUs (AMD EPYC, Intel Xeon)."]}